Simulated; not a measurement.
{"formula": "HgSnSe", "space_group": "P3m1", "property": "relaxed structure and formation energy", "method": {"name": "r²SCAN+rVV10", "program": "our DFT code", "known_error": "On compounds with a large volume per atom in our tests, it missed measured formation enthalpies by 0.06 eV per atom and volumes by 1.7% on average. Its competing phases and elements may have used any of our builds. Put on one zero, their energies agreed within 0.13 meV per atom in nine of ten, but about one magnetic run in fifty ended in another state."}, "notes": ["The values with spin–orbit coupling rest on a further run, with no atom moved. All the others leave it out. In our tests on six compounds, our DFT code and VASP differed by 0.01 eV per atom on average in the coupling's effect on the formation energy.", "The hull is built from a list of measured and predicted phases of these elements, in the same method. Most of those were relaxed by a learned potential and then loosely by DFT, which in a few left the potential's cell as it was."], "caution": "Some of these results are doubtful; see the notes after them.", "structure": {"cell": {"a": 4.23, "c": 5.324}, "sites": [["Hg", "1a", 0, 0, 0], ["Sn", "1b", "1/3", "2/3", 0.3514], ["Se", "1c", "2/3", "1/3", 0.6195]], "relaxed_in": "r²SCAN+rVV10", "before_relaxation": {"source": "a calculated one from the Alexandria database", "space_group": "P3m1", "cell": {"a": 4.292, "c": 5.635}, "sites": [["Hg", "1a", 0, 0, 0], ["Sn", "1b", "1/3", "2/3", 0.3599], ["Se", "1c", "2/3", "1/3", 0.6071]]}}, "values": {"formation_energy_eV_per_atom": -0.237, "energy_above_hull_meV_per_atom": 82, "cohesive_energy_eV_per_atom": 2.54, "band_gap_eV": 0.0, "states_at_fermi_level_per_eV_per_atom": 0.13, "unenhanced_sommerfeld_coefficient_mJ_per_K2_per_mol_of_atoms": 0.3, "density_g_per_cm3": 8.02, "volume_Å3_per_atom": 27.5, "magnetic_order": "none", "formation_energy_with_spin_orbit_eV_per_atom": -0.223, "band_gap_with_spin_orbit_eV": 0.0, "states_at_fermi_level_with_spin_orbit_per_eV_per_atom": 0.15, "dimensions_of_bonding": 3, "is_polar": true, "nearest_neighbours_Å": {"Sn–Se": 2.83, "Hg–Sn": 3.08}, "neighbours": {"Hg": "3 Sn at 3.08 Å and 3 Se at 3.17 Å", "Sn": "3 Se at 2.83 Å and 3 Hg at 3.08 Å", "Se": "3 Sn at 2.83 Å and 3 Hg at 3.17 Å"}, "lowest_mixture_of_other_formulas": [{"formula": "SnSe", "space_group": "Pnma", "share_of_atoms": 0.667, "formation_energy_eV_per_atom": -0.478, "structure_is_from": "the Materials Project"}, {"formula": "Hg", "share_of_atoms": 0.333}], "energy_above_that_mixture_meV_per_atom": 82}, "notes_on_the_results": {"notes": ["DFT reaches this structure both by itself and after a learned potential has taken the relaxation's first steps. No distortion of lower symmetry was looked for, except any that an order of spins or orbitals brings, so the crystal may be unstable against one.", "The states at the Fermi level are averaged over about 0.1 eV. Its bands overlap so little that this average may be what gives it most of them, so they and the Sommerfeld coefficient are only rough.", "Through its 3 Se, Hg shares edges with 3 Sn, and corners with 6 Hg (Hg–Se–Hg 84°) and 3 Sn. Through its 3 Se, Sn shares edges with 3 Hg, and corners with 3 Hg and 6 Sn (Sn–Se–Sn 97°).", "The formation energy is relative to solid Hg, grey Sn and trigonal Se.", "Another structure of this formula, one from Alexandria in space group Cmme, lies 39 meV per atom below the crystal. That structure has a formation energy of −0.276 eV per atom and 26.4 Å³ per atom, and is listed with 6 atoms in its primitive cell. On its own mesh of k-points, that structure's gap is zero in r²SCAN+rVV10.", "No lower state came from starting with parallel spins.", "It has no gap, as the valence and conduction bands overlap, by at least 0.20 eV.", "With spin–orbit coupling it has no gap, as the valence and conduction bands overlap by at least 0.34 eV. Without it there is none, as they overlap by at least 0.20 eV. The two overlaps come from different k-points, so a change in them needn't all be the coupling's.", "Its bands, in r²SCAN+rVV10, touch or overlap only slightly, and that functional can close a real gap."]}, "run_times": {"relaxation_and_ground_state": ["The learned potential PET-MAD, first guess at the structure, which DFT may not use (3 atoms): 11 s on 4 vCPUs (AMD EPYC).", "Our DFT code, r²SCAN+rVV10 single point, 5 runs (3 atoms): from 6 s (525 k-points, light settings) to 11 s (525 k-points, spin-polarised, light settings) on 4 vCPUs (AMD EPYC), summing to 44 s.", "Our DFT code, r²SCAN+rVV10 relaxation, 4 runs (3 atoms): from 8 s (108 k-points, 5 steps) to 42 s (450 k-points, 18 steps) on 4 vCPUs (AMD EPYC), summing to 75 s.", "Our DFT code, r²SCAN+rVV10 relaxation (3 atoms, 3,159 k-points, 7 steps): 16 s on 16 vCPUs (AMD EPYC).", "Our DFT code, r²SCAN+rVV10 single point with band energies, 3 runs (3 atoms, 486 k-points): from 8 s (bands at 11 k-points) to 16 s (bands at 330 k-points) on 4 vCPUs (AMD EPYC), summing to 33 s.", "Our DFT code, r²SCAN+rVV10 single point with band energies (3 atoms, 486 k-points, bands at 887 k-points): 12 s on 16 vCPUs (AMD EPYC).", "Our DFT code, r²SCAN+rVV10 single point with density of states (3 atoms, 2,112 k-points): 15 s on 4 vCPUs (AMD EPYC).", "Our DFT code, r²SCAN+rVV10+SOC single point with density of states (3 atoms, 2,112 k-points): 20 s on 16 vCPUs (AMD EPYC).", "Our DFT code, r²SCAN+rVV10+SOC single point with band energies (3 atoms, 2,112 k-points, bands at 11 k-points): 16 s on 16 vCPUs (AMD EPYC).", "Together these used 29 vCPU-minutes."]}}